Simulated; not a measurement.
{"formula": "NiPdO3", "space_group": "R-3", "property": "magnetic ordering temperature, exchange couplings and magnons", "method": {"name": "r²SCAN+U (U = 2.4 eV on Ni) fit to collinear orders' energies, with a classical Monte Carlo", "program": "The DFT code and UppASD 6.0.2", "known_error": "On oxides and fluorides with a U it was mostly too low, and came within a quarter of the measured ordering temperature for 7 of 9 in our first test but only 1 of 11 in a second, where it gave 0.1 to 2 times the measured one, and it was far too high for a ferromagnetic iodide."}, "notes": ["These values belong to the calculated collinear order, which may well not be the real one, and another order would have others.", "The couplings are from the energies of collinear orders, with the relaxed crystal held. 14 runs were made, in cells of up to 20 atoms. The k-meshes have 49 to 98 points.", "The model leaves out anisotropy, which can hold a collinear order against a small gain.", "The Curie–Weiss temperature is much rougher than an ordering temperature, and can have the wrong sign where couplings compete.", "A coupling's neighbours are the number of such pairs that an atom of its first site has, on average.", "With the same couplings, quantum spins S would have mean-field and Curie–Weiss temperatures (S + 1)/S times as large as these classical ones.", "With a U the couplings and magnons may still be too strong. Classical spins order too low, which can hide that in the temperature.", "The remaining notes are on the crystal's structure and ground state.", "In our tests on oxides of divalent Mn or Ni, the gap in r²SCAN with a U was mostly too narrow, by up to 1.8 eV.", "r²SCAN+U can choose the wrong magnetic order, or give one to a crystal that really has none."], "caution": "Some of these results are doubtful; see the notes after them.", "structure": {"cell": {"a": 5.096, "c": 13.755}, "sites": [["Ni", "6c", 0, 0, 0.1434], ["Pd", "6c", 0, 0, 0.3429], ["O", "18f", 0.0071, 0.3076, 0.2507]], "relaxed_in": "r²SCAN+U (U = 2.4 eV on Ni)", "starting_structure": "a guess, made by putting other elements into another crystal's structure, and relaxing or resizing it with learned potentials"}, "values": {"neel_temperature_K": null, "mean_field_temperature_K": null, "curie_weiss_temperature_K": -19, "model_keeps_the_order": false, "magnon_bandwidth_meV": null, "mean_spins_with_what_they_induce_μB": {"Ni": 2.0}, "chief_couplings": [{"pair": "Ni–Ni", "distance_Å": 3.01, "neighbours": 3, "spins": "opposed", "J_meV": -0.22}, {"pair": "Ni–Ni", "distance_Å": 3.94, "neighbours": 1, "spins": "opposed", "J_meV": -2.17}, {"pair": "Ni–Ni", "distance_Å": 5.1, "neighbours": 6, "spins": "parallel", "J_meV": -0.08}, {"pair": "Ni–Ni", "distance_Å": 5.45, "neighbours": 6, "spins": "parallel", "J_meV": 0.29}, {"pair": "Ni–Ni", "distance_Å": 5.92, "neighbours": 3, "spins": "opposed", "J_meV": 0.21}, {"pair": "Ni–Ni", "distance_Å": 6.0, "neighbours": 3, "spins": "opposed", "J_meV": -1.02}, {"pair": "Ni–Ni", "distance_Å": 7.46, "neighbours": 6, "spins": "parallel", "J_meV": -0.16}]}, "ground_state": {"method": "r²SCAN+U", "program": "dft", "energy_above_hull_meV_per_atom": 0, "magnetic_order": "antiferromagnetic"}, "notes_on_the_results": {"notes": ["They are fitted to E = −Σ J e·e over pairs of unit vectors, so a positive J favours parallel spins. There are 7 couplings, out to 7.5 Å, which take in those of longer bonds. The fit has no separate term for 2 bonds within that reach. The fit misses the energies by 0.05 meV per spin, where those energies span 6.0 meV per spin.", "All of one atom's couplings add up to: Ni +5.55 meV. In such a sum each counts as positive where it favours this order. In the model, parallel spins lie 5.3 meV per spin above this order, with the structure held.", "Cooled in UppASD, the model ends in a spiral or canted state, 0.13 meV per spin below this order. That gain is 4.5% of the cooled state's energy. In that state the Ni–Ni pairs at 6.00 Å that are opposed in this order have a mean cosine of −0.78, and the Ni–Ni pairs at 7.46 Å that are parallel in this order have a mean cosine of +0.26.", "In a classical Monte Carlo (UppASD) the cooled state orders at 11 K, against 22 K in mean field. Since that state isn't the collinear order that was calculated, neither of its temperatures is given as a value. In one direction the order has next to no stiffness, so the Monte Carlo's figure depends much on the shape of the sample that was simulated, and isn't given as a value."]}, "run_times": {"this_property": ["r²SCAN+U single point, 6 runs (spin-polarised): from 11 s (10 atoms, 98 k-points) to 36 s (20 atoms, 49 k-points) on 4 vCPUs (AMD EPYC), summing to 2.3 min.", "r²SCAN+U single point, 8 runs (20 atoms, spin-polarised): from 10 s (54 k-points) to 36 s (60 k-points) on 16 vCPUs, summing to 2.3 min.", "UppASD, classical Heisenberg Monte Carlo temperature scan with the model's ground state (2 spins and 28 couplings per cell, supercells of some thousands of spins): 39 s on 16 vCPUs (Intel Xeon).", "Together these used 56 vCPU-minutes."]}}